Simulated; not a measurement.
{"formula": "Ni4PtIn", "space_group": "F-43m", "property": "electric field gradients and quadrupole couplings", "method": {"name": "r²SCAN", "program": "our DFT code", "known_error": "In our tests on 74 crystals, none a known magnet or with a U, 83 quadrupole couplings lay typically 10% from the measured ones, but small ones can be far off, and in four salts with nearly degenerate d orbitals Fe's Mössbauer splittings were mostly 1.6 to 3 times too large."}, "notes": ["The gradients are for atoms at rest. Vzz is the tensor's principal value of largest size. A coupling is the size of eQVzz/h, for the isotope's tabulated quadrupole moment Q (Stone, IAEA, INDC(NDS)-0833, 2021).", "Spin–orbit coupling is left out, which can move the gradients at and beside Pt and In. In our tests it moved some heavy elements' by next to nothing, and Bi's in Bi₂Se₃ by over half.", "The gradient at Ni is less sure than the known error says. In our repeats of gradients over 0.3 × 10²¹ V/m² that passed our other checks, our DFT code's and VASP's sizes differed by over a quarter at 17 of 48 sites of Ni and 12 of 44 of Ir, against 4% of all others.", "The gradients are those of the magnetic state, whose order, uneven filling of the orbitals or slight distortion can give a site a gradient or an asymmetry that the structure's symmetry forbids. Where it makes a site's atoms differ, the largest is given. An NQR line leaves out the hyperfine field of that order, which would split it."], "caution": "Some of these results are doubtful; see the notes after them.", "values": {"sites": {"Ni": {"Vzz_1e21_V_per_m2": 0.42, "asymmetry": 0.0, "Vzz_axis": "along ⟨111⟩", "isotope": "61Ni", "quadrupole_coupling_size_MHz": 1.63, "highest_NQR_line_MHz": 0.815}, "Pt": {"Vzz_1e21_V_per_m2": 0.0}, "In": {"Vzz_1e21_V_per_m2": 0.0}}}, "structure": {"cell": {"a": 6.725}, "sites": [["Ni", "16e", 0.6258, 0.6258, 0.6258], ["Pt", "4a", 0, 0, 0], ["In", "4c", 0.25, 0.25, 0.25]], "relaxed_in": "r²SCAN", "starting_structure": "a calculated one from the Alexandria database"}, "ground_state": {"method": "r²SCAN", "program": "our DFT code", "energy_above_hull_meV_per_atom": 135, "magnetic_order": "ferromagnetic"}, "notes_on_the_results": {"notes": ["At Ni, a coarser mesh of k-points changes the gradient by 10%.", "Among the atoms of Ni, Vzz lies along 4 different directions.", "By Löwdin's projections, Ni's d orbitals hold 8.88 electrons, and dxy + dx²−y² − (dxz + dyz)/2 − dz² is +0.11, with z along the axis of Vzz. These counts move charge from anions to cations, so they compare only between sites with like neighbours, and to about 0.03 electron. A positive imbalance makes Vzz more positive, but uneven p orbitals, which aren't counted, often outweigh it.", "The remaining notes are on the crystal's structure and ground state.", "DFT often gives a metal weak moments that the real one lacks, so this one's may not be real."]}, "run_times": {"this_property": ["Our DFT code, r²SCAN single point with electric field gradients, 2 runs (6 atoms, spin-polarised): 2.3 min (14×14×14 k-mesh) and 2.4 min (17×17×17 k-mesh) on 4 vCPUs (Intel Xeon).", "Our DFT code, r²SCAN single point (6 atoms, 12×12×12 k-mesh, spin-polarised): 88 s on 4 vCPUs (Intel Xeon).", "Together these used 25 vCPU-minutes."]}}